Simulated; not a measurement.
{"formula": "Nb9WO25", "space_group": "C2", "property": "Bader charges", "method": {"name": "r²SCAN+U (U = 3 eV on W), with Bader's analysis of the density", "program": "our DFT code", "known_error": "In our tests on over 100 crystals, our DFT code's and VASP's mean charges of an element differed by 0.01 e in the median, and by about 0.3 e at most, in perchlorates, where our DFT code's match a calculation with all the electrons."}, "notes": ["Sites are numbered by element in the order of the structure's list, and are given only where an element's atoms differ by 0.05 e or more.", "A Bader charge is not an oxidation state: in a salt it's usually smaller, and in an alloy it also counts how the atoms share the space.", "Our own script averages the atoms' charges, and gives any maximum of the density on a bond between two like atoms of a non-metal or metalloid to those atoms.", "Electrons between the atoms, as in an electride, count as an atom's unless the density has a maximum there.", "The values leave out spin–orbit coupling.", "The remaining notes are on the crystal's structure and ground state.", "r²SCAN+U can choose the wrong magnetic order, or give one to a crystal that really has none."], "caution": "The crystal's structure or ground state is in some doubt; see the notes after the results.", "values": {"mean_charges_e": {"Nb": 2.87, "W": 3.06, "O": -1.15}, "charges_of_unlike_sites_e": {"O1": -1.12, "O2": -1.13, "O3": -1.1, "O4": -1.12, "O5": -1.12, "O6": -1.22, "O7": -1.1, "O8": -1.24, "O9": -1.24, "O10": -1.13, "O11": -1.13, "O12": -1.13, "O13": -1.22}, "mean_basin_volumes_Å3": {"Nb": 9.5, "W": 10.7, "O": 15.1}}, "structure": {"cell": {"a": 22.495, "b": 3.821, "c": 15.907, "beta": 135}, "sites": [["Nb", "2a", 0, 0, 0], ["Nb", "4c", 0.0968, 0.9741, 0.3178], ["Nb", "4c", 0.1243, 0.9631, 0.8076], ["Nb", "4c", 0.1833, 0.4779, 0.559], ["Nb", "4c", 0.2209, 0.9673, 0.1242], ["W", "2b", 0, 0.2204, 0.5], ["O", "2a", 0, 0.4793, 0], ["O", "4c", 0.0157, 0.97, 0.7371], ["O", "4c", 0.0498, 0.9763, 0.1672], ["O", "4c", 0.0573, 0.4738, 0.4832], ["O", "4c", 0.0741, 0.9672, 0.6314], ["O", "4c", 0.1111, 0.4737, 0.3633], ["O", "4c", 0.1173, 0.9721, 0.0675], ["O", "4c", 0.1486, 0.4666, 0.8076], ["O", "4c", 0.159, 0.9744, 0.5104], ["O", "4c", 0.1769, 0.9675, 0.9639], ["O", "4c", 0.213, 0.973, 0.3899], ["O", "4c", 0.2214, 0.4705, 0.7057], ["O", "4c", 0.2479, 0.9675, 0.859]], "relaxed_in": "r²SCAN+U (U = 3 eV on W)", "starting_structure": "a guess, made by putting other elements into another crystal's structure, and relaxing or resizing it with learned potentials"}, "ground_state": {"method": "r²SCAN+U", "program": "our DFT code", "energy_above_hull_meV_per_atom": 0, "magnetic_order": "ferromagnetic"}, "notes_on_the_results": {"notes": ["The basins leave out 2% of the cell, where the density is under 0.001 electrons per bohr³.", "The remaining notes are on the crystal's structure and ground state.", "The lowest calculated mixture of competing phases rests on the fitted energy of W, with which that metal's compounds are usually off by 0.1 eV for each of its atoms, and seldom by over 0.3. Alloys and other metal-rich compounds of W are left out in r²SCAN+U, and one of them might lower the mixture.", "The ground state's Fermi level lies about 0.2 eV above a gap of about 2.7 eV, with 1 electron between them for every 35 atoms. A functional without exact exchange, or a high symmetry, can spread out a carrier that the real crystal traps.", "The crystal comes out as a metal with its U, which suits insulators: a U favours moments, and an order of charges or orbitals that would open a gap can be missed."]}, "run_times": {"this_property": ["Our DFT code, r²SCAN+U single point with Bader charges (35 atoms, 240 k-points, spin-polarised): 4.8 min on 16 vCPUs (AMD EPYC)."]}}